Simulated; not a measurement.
{"formula": "YGeSe", "space_group": "I4/mmm", "property": "band gap", "method": {"name": "HSE06, without phonons or spin–orbit coupling", "program": "dft", "known_error": "In our tests HSE06 closed several narrow gaps, of up to 0.3 eV, and an optical one of 0.75 eV. A zero can also be false where the real crystal has a lower symmetry."}, "notes": ["The calculation keeps the crystal's symmetry, so it could miss a gap that needs orbitals or charges to order, or atoms to pair."], "structure": {"cell": {"a": 3.859, "c": 18.243}, "sites": [["Y", "4e", 0, 0, 0.1422], ["Ge", "4c", 0, 0.5, 0], ["Se", "4e", 0, 0, 0.311]], "relaxed_in": "r²SCAN", "starting_structure": "a calculated one from the Alexandria database"}, "values": {"band_gap_eV": 0.0}, "ground_state": {"method": "r²SCAN", "program": "dft", "energy_above_hull_meV_per_atom": 120, "band_gap_eV": 0.0, "magnetic_order": "none"}, "run_times": {"this_property": ["HSE06 single point with band energies (6 atoms, 147 k-points, bands at 11 k-points): 29 s on 16 vCPUs (Intel Xeon)."]}}